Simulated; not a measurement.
{"formula": "Li(NH3)At", "space_group": "P2_1", "property": "relaxed structure and formation energy", "method": {"name": "r²SCAN+rVV10", "program": "our DFT code", "known_error": "On layered crystals in our tests, it missed measured formation enthalpies by 0.08 eV per atom and volumes by 1.9% on average."}, "notes": ["A learned potential took the relaxation's first steps, and DFT finished it. No distortion of lower symmetry was looked for, except any that an order of spins or orbitals brings, so the crystal may be unstable against one.", "The values with spin–orbit coupling rest on a further run, with no atom moved. All the others leave it out. In our tests on six compounds, our DFT code and VASP differed by 0.01 eV per atom on average in the coupling's effect on the formation energy.", "The hull is built from a list of measured and predicted phases of these elements, in the same method. Most of those were relaxed by a learned potential and then loosely by DFT, which in a few left the potential's cell as it was.", "The formation energy leaves out zero-point energy, which matters with so much hydrogen, and in our tests those of compounds rich in N–H bonds lay 0.06 to 0.19 eV per atom below their measured enthalpies.", "A label such as H1 counts that element's sites, in the structure's order.", "Nearly all the compounds of At from which the hull is built are copies of like elements' compounds, so a missing competing phase is likelier than usual.", "Spin–orbit coupling, left out unless a result names it, is strong in At. In our r²SCAN tests it raised four astatides' formation energies by 0.2 eV per At atom, lowered KAtF₄'s by as much, and narrowed the astatides' gaps by up to 0.9 eV.", "Astatine has no stable isotope, so this crystal is radioactive.", "The gap in r²SCAN+rVV10 is typically 20 to 30% too narrow, by our tests.", "With spin–orbit coupling a gap in r²SCAN+rVV10 is usually too narrow, so it needn't be nearer the real one than the gap without."], "values": {"formation_energy_eV_per_atom": -0.686, "energy_above_hull_meV_per_atom": 0, "band_gap_eV": 3.75, "gap_is_direct": true, "least_direct_gap_eV": 3.75, "density_g_per_cm3": 3.83, "volume_Å3_per_atom": 16.92, "magnetic_order": "none", "formation_energy_with_spin_orbit_eV_per_atom": -0.647, "band_gap_with_spin_orbit_eV": 2.96, "least_direct_gap_with_spin_orbit_eV": 2.96, "dimensions_of_bonding": 2, "is_polar": true, "nearest_neighbours_Å": {"N–H": 1.02, "Li–N": 1.99, "Li–At": 2.88}, "neighbours": {"Li": "1 N at 1.99 Å and 3 At (1 at 2.88 and 2 at 2.90 Å) [LiNAt₃ tetrahedron]", "N": "3 H at 1.02 Å and 1 Li at 1.99 Å", "H1": "1 N at 1.02 Å", "H2": "1 N at 1.02 Å", "H3": "1 N at 1.02 Å", "At": "3 Li (1 at 2.88 and 2 at 2.90 Å)"}, "lowest_mixture_of_other_formulas": [{"formula": "NH3", "space_group": "P2_13", "share_of_atoms": 0.667, "formation_energy_eV_per_atom": -0.365, "structure_is_from": "the Materials Project"}, {"formula": "LiAt", "space_group": "P6_3/mmc", "share_of_atoms": 0.333, "formation_energy_eV_per_atom": -1.147, "structure_is_by_analogy": true}], "energy_above_that_mixture_meV_per_atom": -61}, "structure": {"cell": {"a": 4.663, "b": 6.009, "c": 7.603, "beta": 107.68}, "sites": [["Li", "2a", 0.1721, 0, 0.345], ["N", "2a", 0.0728, 0.7693, 0.1469], ["H", "2a", 0.1113, 0.615, 0.2045], ["H", "2a", 0.146, 0.2698, 0.9336], ["H", "2a", 0.1969, 0.7784, 0.0576], ["At", "2a", 0.35, 0.7818, 0.6996]], "relaxed_in": "r²SCAN+rVV10", "before_relaxation": {"source": "a guess, made by putting other elements into another crystal's structure, with its cell estimated from like compounds, by learned potentials and a fit to DFT's volumes", "space_group": "P2_1", "cell": {"a": 4.604, "b": 6.183, "c": 7.513, "beta": 106.37}, "sites": [["Li", "2a", 0.1646, 0, 0.3457], ["N", "2a", 0.0739, 0.7724, 0.1497], ["H", "2a", 0.0984, 0.6215, 0.2057], ["H", "2a", 0.1405, 0.2785, 0.9371], ["H", "2a", 0.2111, 0.7777, 0.0646], ["At", "2a", 0.3608, 0.7926, 0.7061]]}}, "notes_on_the_results": {"notes": ["The crystal's structure is within 0.1 Å of space group Cmc2_1.", "The strongest bonds, judged by their lengths, form layers, and the shortest contact between those is H–H at 2.90 Å. Between atoms other than H it is N–N at 3.68 Å.", "The formation energy is relative to bcc Li, N₂ molecules, H₂ molecules and solid At₂ (a calculated form, as the solid has never been made).", "No other structure of this formula was found to lie lower.", "No moments survive from a start with parallel spins.", "The band gap is direct, at Γ."]}, "run_times": {"relaxation_and_ground_state": ["The learned potential PET-MAD, first guess at the structure, which DFT may not use (12 atoms): 15 s on 4 vCPUs (AMD EPYC).", "Our DFT code, r²SCAN+rVV10 single point, 2 runs (12 atoms): 13 s (36 k-points) and 53 s (54 k-points, spin-polarised) on 4 vCPUs.", "Our DFT code, r²SCAN+rVV10 relaxation, unconverged (12 atoms, 54 k-points, 30 steps): 2.3 min on 16 vCPUs (Intel Xeon).", "Our DFT code, r²SCAN+rVV10 relaxation, 2 runs (12 atoms): 21 s (200 k-points, 2 steps) and 24 s (54 k-points, 5 steps) on 16 vCPUs (AMD EPYC).", "Our DFT code, r²SCAN+rVV10 single point with band energies (12 atoms, 54 k-points, bands at 100 k-points): 12 s on 16 vCPUs (AMD EPYC).", "Our DFT code, r²SCAN+rVV10 single point with band energies (12 atoms, 54 k-points, bands at 5 k-points): 26 s on 4 vCPUs (Intel Xeon).", "Our DFT code, r²SCAN+rVV10+SOC single point with band energies, 2 runs (12 atoms, 36 k-points): 18 s (bands at 11 k-points) and 61 s (with a search for the band edges over many further k-points) on 16 vCPUs (AMD EPYC).", "Together these used 80 vCPU-minutes."]}}